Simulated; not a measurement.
{"formula": "YSc3P3", "space_group": "P2_13", "property": "relaxed structure and formation energy", "method": {"name": "r²SCAN", "program": "dft", "known_error": "On compounds other than oxides and halides in our tests, it missed measured formation enthalpies by 0.06 eV per atom and volumes by 1.6% on average. Its competing phases and elements may have used any of our builds. Put on one zero, their energies agreed within 0.13 meV per atom in nine of ten, but about one magnetic run in fifty ended in another state."}, "notes": ["A learned potential took the relaxation's first steps, and DFT finished it. No distortion of lower symmetry was looked for, except any that an order of spins or orbitals brings, so the crystal may be unstable against one.", "The hull is built from a list of measured and predicted phases of these elements, in the same method. Most of those were relaxed by a learned potential and then loosely by DFT, which in a few left the potential's cell as it was.", "In our tests the cohesive energies of 22 transition metals missed by 0.4 eV per atom on average, and a compound carries its elements' errors in proportion.", "The states at the Fermi level are averaged over about 0.1 eV.", "A label such as Sc1 counts that element's sites, in the structure's order.", "Our list of phases has no other structure of this formula, so none was compared."], "structure": {"cell": {"a": 8.09}, "sites": [["Y", "4a", 0.317, 0.317, 0.317], ["Sc", "4a", 0.0641, 0.0641, 0.0641], ["Sc", "4a", 0.5686, 0.5686, 0.5686], ["Sc", "4a", 0.8165, 0.8165, 0.8165], ["P", "12b", 0.0069, 0.748, 0.1289]], "relaxed_in": "r²SCAN", "before_relaxation": {"source": "a calculated one from the Alexandria database", "space_group": "P2_13", "cell": {"a": 8.093}, "sites": [["Y", "4a", 0.3168, 0.3168, 0.3168], ["Sc", "4a", 0.0643, 0.0643, 0.0643], ["Sc", "4a", 0.5688, 0.5688, 0.5688], ["Sc", "4a", 0.8173, 0.8173, 0.8173], ["P", "12b", 0.0072, 0.7477, 0.1289]]}}, "values": {"formation_energy_eV_per_atom": -1.441, "energy_above_hull_meV_per_atom": 112, "cohesive_energy_eV_per_atom": 5.21, "band_gap_eV": 0.0, "states_at_fermi_level_per_eV_per_atom": 0.93, "unenhanced_sommerfeld_coefficient_mJ_per_K2_per_mol_of_atoms": 2.19, "density_g_per_cm3": 3.97, "volume_Å3_per_atom": 18.91, "magnetic_order": "none", "list_of_orders": [{"order": "parallel spins", "energy_meV_per_magnetic_atom": -0.9}, {"order": "no moments", "energy_meV_per_magnetic_atom": 0}], "dimensions_of_bonding": 3, "is_polar": false, "nearest_neighbours_Å": {"Sc–P": 2.6, "Y–P": 2.72}, "neighbours": {"Y": "6 P (3 at 2.72 and 3 at 2.94 Å) and 5 Sc (3 at 3.16, 1 at 3.52 and 1 at 3.54 Å) [YP₆ octahedron, angles 80 to 107°]", "Sc1": "6 P (3 at 2.65 and 3 at 2.95 Å), 4 Sc (3 at 3.16 and 1 at 3.47 Å) and 1 Y at 3.54 Å [ScP₆ octahedron, uneven bonds, angles 81 to 107°]", "Sc2": "6 P (3 at 2.68 and 3 at 2.91 Å), 4 Sc (3 at 3.16 and 1 at 3.47 Å) and 1 Y at 3.52 Å [ScP₆ octahedron, angles 79 to 107°]", "Sc3": "6 P (3 at 2.60 and 3 at 3.01 Å), 3 Y at 3.16 Å and 2 Sc at 3.47 Å", "P": "6 Sc at 2.60 to 3.01 Å and 2 Y at 2.72 and 2.94 Å"}, "lowest_mixture_of_other_formulas": [{"formula": "Sc3P2", "space_group": "Pnma", "share_of_atoms": 0.714, "formation_energy_eV_per_atom": -1.425, "structure_is_from": "the Materials Project"}, {"formula": "YP", "space_group": "Fm-3m", "share_of_atoms": 0.286, "formation_energy_eV_per_atom": -1.872, "structure_is_from": "the Materials Project"}], "energy_above_that_mixture_meV_per_atom": 112}, "notes_on_the_results": {"notes": ["Through its 6 P, Y shares faces with 5 Sc, edges with 6 Sc, and corners with 6 Y (Y–P–Y 130°) and 9 Sc. Through their 6 P, Sc1 and Sc2 each share faces with 1 Y and 4 Sc, edges with 3 Y and 3 Sc, and corners with 3 Y and 12 Sc (Sc–P–Sc 133 to 158°). Through its 6 P, Sc3 shares faces with 3 Y and 2 Sc, edges with 6 Sc, and corners with 3 Y and 12 Sc (Sc–P–Sc 132 to 134°).", "The formation energy is relative to hcp Y (ferromagnetic in r²SCAN, unlike the real metal; the moments lower that metal by about 40 meV per Y atom), hcp Sc (ferromagnetic in r²SCAN, unlike the real metal; the moments lower that metal by about 40 meV per Sc atom) and black P (measured enthalpies usually start from red P or else from white P, which lies higher).", "This is the lowest state found from ten collinear starts. The list's distances and energies, per Sc, are from rougher runs with fewer k-points, on the structure relaxed from parallel spins. With the two compared states relaxed and with the full k-points, the lowest of them loses its moments."]}, "run_times": {"relaxation_and_ground_state": ["The learned potential PET-MAD, first guess at the structure, which DFT may not use (28 atoms): 14 s on 4 vCPUs (AMD EPYC).", "r²SCAN single point, 2 runs (28 atoms): 20 s (54 k-points, light settings) and 49 s (3×3×3 k-mesh, spin-polarised) on 4 vCPUs (Intel Xeon).", "r²SCAN single point, 23 runs: from 13 s (28 atoms, 128 k-points, light settings) to 4.2 min (28 atoms, 54 k-points, spin-polarised, light settings) on 16 vCPUs (Intel Xeon), summing to 26 min.", "r²SCAN relaxation (28 atoms, 5×5×5 k-mesh, 4 steps): 32 s on 16 vCPUs (Intel Xeon).", "r²SCAN single point with band energies (28 atoms, 5×5×5 k-mesh, bands at 35 k-points): 36 s on 16 vCPUs (Intel Xeon).", "Together these used 7.4 vCPU-hours."]}}